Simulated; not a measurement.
{"material": "amorphous B₂Si₂O₇ on monolayer MoS₂", "family": "amorphous insulators on monolayer channels", "design": {"channel": "MoS2", "host": "B", "guest": "Si", "share": 0.5, "nitrogen": 0}, "what": "one periodic stack of amorphous B₂Si₂O₇ and monolayer MoS₂, with two interfaces", "formula": "Mo12B24H8O88S24Si24", "method": "A stack is periodic, with one perfect trigonal prismatic sheet of 12 formula units between the two faces of a film of the insulator. The film was melted and quenched alone by the learned potential PET-MAD, with every mass set to 25 u, and four hydrogens on each face, which extra anions balance (two H₂O in an oxide). Restraints kept it within 21 Å, the anions apart, and each hydrogen on an anion near its face. That potential, with D3's dispersion, laid the sheet on the film and set the stack's height. Then r²SCAN+rVV10 relaxed its atoms for up to about eight steps at Γ, and r²SCAN at one other k-point lined up the sheet and the film's middle by the potentials at their atoms. The insulator's edges are medians over 6 cells of the glass alone, which PET-MAD quenched and r²SCAN relaxed. They are from PBE0 with 1/ε∞ of exact exchange, in one snapshot of PET-MAD's zero-point and 300 K vibrations. The sheet is cut from the 2H crystal, as r²SCAN+rVV10 relaxes that. Its edges are the free sheet's in HSE06, each moved as spin–orbit coupling moves r²SCAN's. The code is our DFT code, but for the crystal, the spin–orbit shifts and the glass's ε∞, which are VASP's.", "check_against_measurements": {"summary": "This method failed its check, against 20 barriers for holes by photoemission on MoS₂ and WS₂ of one or more layers. A change of insulator was 1.31 eV off (root mean square), where 0.5 was allowed and predicting no change gives 1.28. The values were 1.0 eV off, and the worst, one each of TiO₂ and ZnO, 2.5 eV. Three changes of channel on silica were 0.95 eV off, against 0.57. Six conduction edges by internal photoemission were from 0.4 eV too low to 1.4 eV too high. These figures are from before hydrogen was tethered to the anions in the melt. The channel's gap, which the barrier for electrons subtracts, is unchecked, as are the density, the permittivity and the bonds.", "properties": {}}, "caveats": ["The barriers rest on the dipoles of the film's faces, which the potential and the assumed amount of hydrogen set, and the standard errors leave that out. The potential feels no long-range field, and nothing keeps a film unpolarised. So a stack's barriers are for the film's middle, between faces whose own can differ by 2 eV. An insulator that is grown on a sheet may meet it quite differently, and its screening of the sheet's gap isn't included.", "A stack has a gap if r²SCAN gives it over 0.3 eV at its one k-point. The others are averaged in, and the mean is unsound if they are the majority.", "By our own rule, a cell is partly crystallised if its cations' strongest Bragg peak is over half a perfect crystal's. Glassy ones have 0.15 to 0.4 of it, and some lie between.", "The hybrid's gaps of these glasses can miss those of real films by about 2 eV either way. Silica's is 9.9 eV against a measured 8.9 (Afanas'ev and Stesmans, 2000).", "The quick quench leaves defects in some films, such as molecules of water, or silicon with under four anions."], "against_photoemission": "This very pair wasn't compared. In the check's SiO₂ on monolayer MoS₂, the insulator's conduction edge over the channel's valence edge is 1.41 eV above one group's measured value. In the check's SiO₂ on multilayer MoS₂, the insulator's conduction edge over the channel's valence edge is 0.97 eV above one group's measured value. This design may miss by another amount.", "this_stack": {"electron_barrier_ev": 3.773, "hole_barrier_ev": 4.563, "r2scan_gap_at_one_k_point_ev": 2.121}, "mean_of_all_stacks": {"electron_barrier_ev": 3.358, "hole_barrier_ev": 4.98, "percent_with_a_gap": 100.0}, "partly_crystallised": false, "strongest_bragg_peak_of_the_cations": 0.281, "closest_pair_across_without_hydrogen": {"atoms": "S–O", "angstrom": 3.01}, "hydrogens_on_no_anion": 0, "oxygens_with_two_or_more_hydrogens": 2, "silicons_with_under_four_anions": 0, "quench_ps": 13.8, "structure_from_learned_potential": {"lattice_angstrom": [[11.0, 0.0, 0.0], [-5.5, 9.526, 0.0], [0.0, 0.0, 27.288]], "sites_fractional": [["Mo", 0.1541, 0.6768, 0.0469], ["S", 0.8214, 0.3448, 0.9897], ["S", 0.8195, 0.3432, 0.1034], ["Mo", 0.3203, 0.0098, 0.0471], ["S", 0.9876, 0.6771, 0.99], ["S", 0.9879, 0.6771, 0.104], ["Mo", 0.1531, 0.177, 0.0475], ["S", 0.8204, 0.843, 0.9899], ["S", 0.8205, 0.8446, 0.104], ["Mo", 0.3201, 0.5101, 0.0472], ["S", 0.9878, 0.1785, 0.9902], ["S", 0.9858, 0.1769, 0.1039], ["Mo", 0.4871, 0.8438, 0.0466], ["S", 0.1544, 0.5107, 0.99], ["S", 0.1539, 0.5112, 0.1041], ["Mo", 0.4863, 0.3429, 0.0474], ["S", 0.1533, 0.0107, 0.9908], ["S", 0.1528, 0.0091, 0.1038], ["Mo", 0.654, 0.6773, 0.0473], ["S", 0.3194, 0.3427, 0.9905], ["S", 0.3204, 0.3439, 0.1045], ["Mo", 0.8206, 0.0107, 0.0465], ["S", 0.4873, 0.6765, 0.9901], ["S", 0.4872, 0.678, 0.1039], ["Mo", 0.6536, 0.1773, 0.0461], ["S", 0.3202, 0.8436, 0.9899], ["S", 0.3206, 0.8434, 0.1038], ["Mo", 0.8211, 0.5107, 0.0472], ["S", 0.4857, 0.1771, 0.9898], ["S", 0.4876, 0.1768, 0.1039], ["Mo", 0.9865, 0.8428, 0.047], ["S", 0.6533, 0.5099, 0.991], ["S", 0.654, 0.5105, 0.1041], ["Mo", 0.9876, 0.3444, 0.047], ["S", 0.6539, 0.0102, 0.9893], ["S", 0.6542, 0.0121, 0.1028], ["O", 0.8494, 0.7053, 0.4759], ["O", 0.5607, 0.9594, 0.3696], ["B", 0.8897, 0.4239, 0.7679], ["B", 0.6476, 0.0839, 0.6612], ["O", 0.5202, 0.9878, 0.7615], ["O", 0.6321, 0.7493, 0.6602], ["O", 0.7619, 0.4848, 0.3568], ["O", 0.16, 0.2471, 0.6434], ["O", 0.5648, 0.2483, 0.5936], ["B", 0.8484, 0.8132, 0.2881], ["O", 0.213, 0.9723, 0.8821], ["O", 0.3841, 0.0215, 0.5699], ["O", 0.2024, 0.3152, 0.417], ["O", 0.9575, 0.8078, 0.8491], ["Si", 0.2119, 0.1795, 0.245], ["O", 0.0171, 0.0555, 0.895], ["O", 0.4122, 0.1231, 0.7478], ["B", 0.3294, 0.1601, 0.7216], ["O", 0.1336, 0.6321, 0.6602], ["O", 0.9993, 0.3563, 0.6601], ["O", 0.6049, 0.0489, 0.4583], ["O", 0.3827, 0.7521, 0.814], ["O", 0.7599, 0.3969, 0.7878], ["O", 0.8847, 0.0923, 0.2279], ["O", 0.3008, 0.2592, 0.7384], ["B", 0.8509, 0.3341, 0.2177], ["O", 0.0776, 0.9898, 0.6114], ["O", 0.2552, 0.0865, 0.2109], ["O", 0.5791, 0.5243, 0.4955], ["Si", 0.1563, 0.7738, 0.4798], ["O", 0.8815, 0.7286, 0.6203], ["Si", 0.7273, 0.0641, 0.2391], ["B", 0.5898, 0.4926, 0.6774], ["O", 0.7339, 0.4356, 0.4549], ["O", 0.562, 0.9339, 0.5432], ["O", 0.0767, 0.8404, 0.5107], ["O", 0.3071, 0.8241, 0.5045], ["O", 0.8818, 0.8144, 0.24], ["Si", 0.6771, 0.0665, 0.5109], ["O", 0.6455, 0.4624, 0.2782], ["O", 0.8246, 0.9435, 0.625], ["Si", 0.0518, 0.4786, 0.4471], ["O", 0.7542, 0.5853, 0.877], ["Si", 0.2454, 0.983, 0.4], ["O", 0.9542, 0.864, 0.322], ["B", 0.5009, 0.6498, 0.6748], ["B", 0.2637, 0.6865, 0.8423], ["B", 0.0631, 0.1499, 0.8555], ["O", 0.6181, 0.9228, 0.2095], ["O", 0.2219, 0.4953, 0.605], ["O", 0.1154, 0.0878, 0.2903], ["Si", 0.3984, 0.8879, 0.5536], ["O", 0.218, 0.7639, 0.8681], ["Si", 0.4867, 0.4436, 0.2872], ["O", 0.0073, 0.259, 0.5715], ["Si", 0.9848, 0.2139, 0.5148], ["Si", 0.2709, 0.6429, 0.6337], ["B", 0.2716, 0.4566, 0.4275], ["Si", 0.2064, 0.1329, 0.6314], ["O", 0.5693, 0.1237, 0.6888], ["O", 0.7017, 0.211, 0.5364], ["O", 0.6936, 0.0431, 0.2973], ["Si", 0.0736, 0.967, 0.8613], ["Si", 0.0969, 0.3374, 0.6195], ["O", 0.7275, 0.2066, 0.2231], ["Si", 0.2174, 0.2122, 0.4566], ["B", 0.2855, 0.9081, 0.8676], ["O", 0.6354, 0.5084, 0.6306], ["O", 0.1897, 0.0699, 0.4313], ["O", 0.8871, 0.862, 0.5414], ["B", 0.9961, 0.2239, 0.2179], ["Si", 0.4925, 0.9222, 0.8157], ["O", 0.2689, 0.0934, 0.679], ["O", 0.6417, 0.4424, 0.7125], ["O", 0.4139, 0.0662, 0.4028], ["B", 0.4996, 0.0759, 0.7323], ["O", 0.6744, 0.7611, 0.867], ["B", 0.0882, 0.9743, 0.3185], ["O", 0.4907, 0.4043, 0.7926], ["O", 0.1807, 0.8287, 0.4237], ["O", 0.4877, 0.5251, 0.69], ["O", 0.484, 0.5864, 0.2765], ["O", 0.8012, 0.8824, 0.8031], ["Si", 0.566, 0.0793, 0.4051], ["O", 0.8541, 0.4575, 0.2197], ["B", 0.7034, 0.873, 0.8357], ["O", 0.1287, 0.2446, 0.216], ["B", 0.6506, 0.459, 0.3297], ["Si", 0.1251, 0.4015, 0.8153], ["O", 0.1861, 0.5456, 0.8463], ["Si", 0.6558, 0.4618, 0.7715], ["O", 0.1941, 0.973, 0.344], ["B", 0.662, 0.2086, 0.5839], ["O", 0.061, 0.2705, 0.8537], ["O", 0.1009, 0.1719, 0.499], ["Si", 0.9812, 0.4925, 0.6693], ["O", 0.9393, 0.4405, 0.4039], ["O", 0.5218, 0.801, 0.3062], ["Si", 0.7775, 0.3993, 0.4026], ["B", 0.5946, 0.9358, 0.3248], ["O", 0.3764, 0.3044, 0.4786], ["O", 0.8292, 0.0795, 0.5062], ["B", 0.4272, 0.1565, 0.5844], ["O", 0.8671, 0.4853, 0.6306], ["Si", 0.7894, 0.563, 0.6073], ["O", 0.6584, 0.9709, 0.6741], ["O", 0.0038, 0.3441, 0.4819], ["O", 0.3873, 0.6676, 0.6747], ["O", 0.3397, 0.7731, 0.5965], ["O", 0.9772, 0.3366, 0.211], ["B", 0.7049, 0.8903, 0.6521], ["B", 0.9386, 0.805, 0.5088], ["B", 0.4532, 0.4482, 0.4736], ["O", 0.7088, 0.1532, 0.6187], ["O", 0.4021, 0.521, 0.4481], ["O", 0.3321, 0.1994, 0.5916], ["B", 0.3535, 0.3575, 0.774], ["O", 0.7135, 0.7607, 0.3047], ["O", 0.3589, 0.3126, 0.2623], ["O", 0.4203, 0.9871, 0.8515], ["O", 0.4902, 0.49, 0.889], ["O", 0.0624, 0.6051, 0.4804], ["Si", 0.7911, 0.7371, 0.8327], ["B", 0.5758, 0.7171, 0.2951], ["O", 0.7792, 0.5325, 0.5491], ["O", 0.9273, 0.4932, 0.7241], ["O", 0.1153, 0.0949, 0.8205], ["O", 0.5184, 0.4305, 0.3462], ["Si", 0.9163, 0.8808, 0.6], ["O", 0.738, 0.6247, 0.7879], ["O", 0.2653, 0.4063, 0.7909], ["O", 0.6397, 0.9515, 0.8382], ["O", 0.204, 0.5306, 0.4223], ["O", 0.6803, 0.2358, 0.3888], ["Si", 0.7351, 0.5475, 0.4938], ["O", 0.9833, 0.3871, 0.7886], ["H", 0.8042, 0.7831, 0.2176], ["H", 0.7703, 0.4526, 0.2335], ["H", 0.5267, 0.8661, 0.2238], ["H", 0.1788, 0.9967, 0.201], ["H", 0.6513, 0.5387, 0.8874], ["H", 0.5095, 0.5863, 0.8863], ["H", 0.8123, 0.6154, 0.906], ["H", 0.4658, 0.4534, 0.8558]]}, "structure_after_r2scan": {"lattice_angstrom": [[11.0, 0.0, 0.0], [-5.5, 9.526, 0.0], [0.0, 0.0, 27.288]], "sites_fractional": [["Mo", 0.1465, 0.7035, 0.0452], ["S", 0.8139, 0.3712, 0.9879], ["S", 0.8125, 0.3692, 0.1022], ["Mo", 0.3141, 0.0376, 0.0456], ["S", 0.9795, 0.7033, 0.9878], ["S", 0.9802, 0.7037, 0.1026], ["Mo", 0.1462, 0.204, 0.0459], ["S", 0.8123, 0.8696, 0.988], ["S", 0.8132, 0.8709, 0.1023], ["Mo", 0.3129, 0.537, 0.0457], ["S", 0.9805, 0.2042, 0.9882], ["S", 0.9786, 0.2031, 0.1028], ["Mo", 0.4802, 0.8704, 0.0451], ["S", 0.1468, 0.5368, 0.9881], ["S", 0.1462, 0.5373, 0.1027], ["Mo", 0.4795, 0.3701, 0.0456], ["S", 0.1476, 0.0381, 0.9892], ["S", 0.1452, 0.0355, 0.1024], ["Mo", 0.6463, 0.704, 0.0457], ["S", 0.3122, 0.3698, 0.9886], ["S", 0.3133, 0.3706, 0.1031], ["Mo", 0.8131, 0.0372, 0.045], ["S", 0.4796, 0.703, 0.9881], ["S", 0.4797, 0.7042, 0.1029], ["Mo", 0.6463, 0.2039, 0.0446], ["S", 0.3138, 0.871, 0.9883], ["S", 0.3134, 0.87, 0.1026], ["Mo", 0.8136, 0.5371, 0.0457], ["S", 0.479, 0.2042, 0.9877], ["S", 0.4813, 0.2042, 0.1026], ["Mo", 0.9791, 0.8697, 0.0452], ["S", 0.6469, 0.5376, 0.9893], ["S", 0.6466, 0.537, 0.1031], ["Mo", 0.9801, 0.3705, 0.0454], ["S", 0.6465, 0.0368, 0.9875], ["S", 0.6466, 0.0382, 0.1019], ["O", 0.8304, 0.6988, 0.4786], ["O", 0.5633, 0.9683, 0.3731], ["B", 0.8897, 0.4054, 0.7651], ["B", 0.6385, 0.059, 0.6689], ["O", 0.5254, 0.9762, 0.7714], ["O", 0.6211, 0.7251, 0.6628], ["O", 0.7851, 0.5034, 0.3597], ["O", 0.1512, 0.2236, 0.6484], ["O", 0.5566, 0.2233, 0.6016], ["B", 0.8723, 0.8522, 0.2702], ["O", 0.2052, 0.9493, 0.8856], ["O", 0.3763, 0.9951, 0.5795], ["O", 0.193, 0.3177, 0.4157], ["O", 0.9589, 0.7868, 0.8463], ["Si", 0.251, 0.2141, 0.2444], ["O", 0.0044, 0.03, 0.8921], ["O", 0.3952, 0.0886, 0.7535], ["B", 0.3186, 0.1309, 0.7259], ["O", 0.1259, 0.6115, 0.6539], ["O", 0.9907, 0.3359, 0.6589], ["O", 0.6073, 0.0785, 0.4604], ["O", 0.3713, 0.7305, 0.8166], ["O", 0.7582, 0.3745, 0.7845], ["O", 0.9238, 0.1391, 0.2483], ["O", 0.297, 0.2365, 0.7404], ["B", 0.8775, 0.3601, 0.2169], ["O", 0.0682, 0.9683, 0.6148], ["O", 0.2981, 0.1375, 0.2044], ["O", 0.5633, 0.5036, 0.4988], ["Si", 0.1426, 0.7724, 0.4799], ["O", 0.8714, 0.709, 0.6223], ["Si", 0.7591, 0.096, 0.2463], ["B", 0.5784, 0.4689, 0.6767], ["O", 0.727, 0.4321, 0.4554], ["O", 0.5533, 0.926, 0.5388], ["O", 0.0618, 0.8386, 0.5101], ["O", 0.2937, 0.8241, 0.5048], ["O", 0.8857, 0.8583, 0.2208], ["Si", 0.6725, 0.0677, 0.5115], ["O", 0.6818, 0.4942, 0.279], ["O", 0.8168, 0.9245, 0.6317], ["Si", 0.044, 0.4731, 0.4528], ["O", 0.7693, 0.5576, 0.8735], ["Si", 0.2361, 0.9758, 0.3966], ["O", 0.9832, 0.8742, 0.2991], ["B", 0.4883, 0.624, 0.675], ["B", 0.2524, 0.6624, 0.8448], ["B", 0.0571, 0.1259, 0.8531], ["O", 0.683, 0.9531, 0.2127], ["O", 0.2133, 0.4652, 0.6037], ["O", 0.1668, 0.1109, 0.2891], ["Si", 0.3901, 0.8711, 0.5532], ["O", 0.2073, 0.7379, 0.8721], ["Si", 0.5253, 0.4832, 0.2851], ["O", 0.0012, 0.2216, 0.5737], ["Si", 0.9797, 0.2019, 0.5153], ["Si", 0.2632, 0.6166, 0.6296], ["B", 0.2626, 0.4557, 0.4306], ["Si", 0.1969, 0.1085, 0.6364], ["O", 0.5616, 0.1001, 0.6966], ["O", 0.7048, 0.2024, 0.5452], ["O", 0.6904, 0.0663, 0.3004], ["Si", 0.07, 0.9453, 0.8613], ["Si", 0.0888, 0.3098, 0.6208], ["O", 0.7559, 0.2316, 0.2242], ["Si", 0.2048, 0.2041, 0.451], ["B", 0.2773, 0.8824, 0.8734], ["O", 0.6242, 0.4881, 0.6298], ["O", 0.1737, 0.0677, 0.4206], ["O", 0.8723, 0.8512, 0.5459], ["B", 0.0286, 0.2595, 0.2266], ["Si", 0.4873, 0.8974, 0.8235], ["O", 0.256, 0.0632, 0.6836], ["O", 0.6338, 0.42, 0.711], ["O", 0.4026, 0.0614, 0.4053], ["B", 0.4926, 0.0519, 0.7404], ["O", 0.6692, 0.7191, 0.8686], ["B", 0.1153, 0.9795, 0.3084], ["O", 0.4908, 0.3841, 0.7922], ["O", 0.1668, 0.8255, 0.4238], ["O", 0.4744, 0.4985, 0.6897], ["O", 0.5274, 0.6247, 0.2688], ["O", 0.7907, 0.8548, 0.8063], ["Si", 0.5597, 0.0882, 0.4059], ["O", 0.8795, 0.4833, 0.2167], ["B", 0.6927, 0.8358, 0.8405], ["O", 0.1594, 0.278, 0.2212], ["B", 0.6821, 0.4925, 0.3306], ["Si", 0.1216, 0.3809, 0.8137], ["O", 0.1744, 0.5209, 0.8463], ["Si", 0.6542, 0.4406, 0.7698], ["O", 0.1977, 0.9538, 0.3394], ["B", 0.6576, 0.1885, 0.5923], ["O", 0.0539, 0.2457, 0.85], ["O", 0.0885, 0.1571, 0.4937], ["Si", 0.9749, 0.4738, 0.6668], ["O", 0.9268, 0.4147, 0.4103], ["O", 0.5391, 0.8177, 0.3092], ["Si", 0.7746, 0.399, 0.4036], ["B", 0.5997, 0.952, 0.3273], ["O", 0.363, 0.2892, 0.4744], ["O", 0.8219, 0.0766, 0.5029], ["B", 0.4195, 0.1315, 0.5921], ["O", 0.8555, 0.4633, 0.6298], ["Si", 0.7796, 0.5446, 0.6077], ["O", 0.6472, 0.9444, 0.6815], ["O", 0.0113, 0.3496, 0.4915], ["O", 0.3749, 0.6421, 0.6725], ["O", 0.337, 0.7405, 0.5901], ["O", 0.0043, 0.3635, 0.2108], ["B", 0.6954, 0.8673, 0.6579], ["B", 0.9222, 0.7983, 0.5109], ["B", 0.4399, 0.4337, 0.4748], ["O", 0.7006, 0.1276, 0.6263], ["O", 0.3907, 0.5133, 0.4529], ["O", 0.3248, 0.176, 0.5975], ["B", 0.3524, 0.3387, 0.7748], ["O", 0.7498, 0.8191, 0.2941], ["O", 0.396, 0.347, 0.2634], ["O", 0.4154, 0.9604, 0.8602], ["O", 0.5062, 0.4394, 0.8913], ["O", 0.0472, 0.6032, 0.4816], ["Si", 0.7905, 0.7097, 0.8323], ["B", 0.608, 0.7562, 0.2892], ["O", 0.7715, 0.5204, 0.5494], ["O", 0.9287, 0.4803, 0.7222], ["O", 0.1176, 0.0733, 0.8203], ["O", 0.5535, 0.4785, 0.345], ["Si", 0.9058, 0.863, 0.6041], ["O", 0.7388, 0.6036, 0.7855], ["O", 0.2669, 0.3908, 0.7911], ["O", 0.6267, 0.911, 0.8475], ["O", 0.1972, 0.5325, 0.4279], ["O", 0.6626, 0.2437, 0.385], ["Si", 0.7227, 0.538, 0.4953], ["O", 0.9832, 0.3679, 0.7847], ["H", 0.8075, 0.8599, 0.2052], ["H", 0.7969, 0.4802, 0.2308], ["H", 0.5913, 0.9271, 0.1999], ["H", 0.2255, 0.0653, 0.1844], ["H", 0.6696, 0.5018, 0.8869], ["H", 0.5179, 0.5331, 0.8897], ["H", 0.8374, 0.5851, 0.8997], ["H", 0.478, 0.403, 0.8582]]}, "definitions": "The barrier for holes is the channel's valence edge less the insulator's, and that for electrons is the insulator's conduction edge less the channel's. By our own rule, the glass's valence edge passes over one filled level for every 20 anions, which in oxides usually puts it 0.2 to 0.7 eV under the highest, and with nitrogen can put it further. Its conduction edge passes over up to as many empty levels that are spread over fewer than ten atoms.", "run_times": ["r²SCAN and HSE06 on the channel in our DFT code, 2 runs (3 to 12 atoms): 8 to 30 s each on 16 vCPUs (AMD EPYC, Intel Xeon).", "melt, quench and vibrations of the glass with PET-MAD, 6 runs (121 atoms): 1,122 to 1,188 s each on 4 vCPUs (Intel Xeon).", "r²SCAN relaxation of the glass in our DFT code, 6 runs (121 atoms): 136 to 361 s each on 16 vCPUs (AMD EPYC, Intel Xeon).", "levels of the glass in our DFT code, once with HSE06 and twice with dielectric-dependent PBE0, 6 runs (121 atoms): 180 to 384 s each on 16 vCPUs (AMD EPYC, Intel Xeon).", "melt and quench of the film with PET-MAD, 16 runs (144 atoms): 897 to 1,609 s each on 4 vCPUs (AMD EPYC, Intel Xeon).", "relaxation of the sheet on the film with PET-MAD and D3, 16 runs (180 atoms): 294 to 1,223 s each on 4 vCPUs (AMD EPYC, Intel Xeon).", "r²SCAN+rVV10 relaxation of the stack in our DFT code, 16 runs (180 atoms): 64 to 187 s each on 16 vCPUs (AMD EPYC, Intel Xeon)."]}